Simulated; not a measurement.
{"formula": "NiCu5Zn6", "space_group": "Immm", "property": "plasma frequency and Fermi velocity", "method": {"name": "r²SCAN", "program": "The DFT code and BoltzTraP2 26.3.1", "known_error": "In our tests on 28 metals, its plasma frequencies missed the measured ones by 13% in the median and were mostly too high, most of all in the magnets Fe and FeSn, at 1.7 and 2.6 times the measured."}, "notes": ["BoltzTraP2 interpolated the bands from 5117 irreducible k-points. The sums over the Fermi surface are at 300 K, without spin–orbit coupling. The plasma frequency is Drude's, unscreened. All electrons are taken to have one mean free path λ, which isn't calculated. Correlations that make electrons heavier are left out."], "values": {"plasma_frequency_eV": 7.91, "rms_fermi_velocity_1e5_m_per_s": 10.3, "resistivity_times_mean_free_path_1e-16_ohm_m2": 8.33, "lowest_plasma_frequency_eV": 7.41, "highest_plasma_frequency_eV": 8.19, "resistivity_times_mean_free_path_along_best_axis_1e-16_ohm_m2": 7.78, "resistivity_times_mean_free_path_along_worst_axis_1e-16_ohm_m2": 9.32}, "structure": {"cell": {"a": 4.13, "b": 5.756, "c": 12.41}, "sites": [["Ni", "2a", 0, 0, 0], ["Cu", "2d", 0.5, 0, 0.5], ["Cu", "4i", 0, 0, 0.3331], ["Cu", "4j", 0.5, 0, 0.169], ["Zn", "4h", 0, 0.2563, 0.5], ["Zn", "8l", 0, 0.2469, 0.1641]], "relaxed_in": "r²SCAN", "starting_structure": "a calculated one from the Alexandria database"}, "ground_state": {"method": "r²SCAN", "program": "dft", "energy_above_hull_meV_per_atom": 5, "magnetic_order": "none"}, "notes_on_the_results": {"notes": ["The plasma frequency is 8.19 eV along b, 8.09 along a and 7.41 along c, with a root mean square of 7.91. On their own k-mesh, these sums have 0.28 states per eV and atom at the Fermi level.", "The resistivity times λ is 7.78 × 10⁻¹⁶ Ω m² along b, 8.04 along a and 9.32 along c, with a harmonic mean of 8.33."]}, "run_times": {"this_property": ["r²SCAN single point with band energies, 14 runs (12 atoms, 320 k-points): from 10 s (bands at 93 k-points) to 37 s (bands at 1,024 k-points) on 16 vCPUs (AMD EPYC), summing to 6.0 min.", "BoltzTraP2, band interpolation and Boltzmann transport, 4 runs (12 atoms, 7 bands): from 12 s (578 irreducible k-points) to 27 s (1,734 irreducible k-points) on 4 vCPUs (AMD EPYC), summing to 73 s.", "BoltzTraP2, band interpolation and Boltzmann transport (12 atoms, 7 bands, 5,117 irreducible k-points): 87 s on 32 vCPUs (AMD EPYC).", "Together these used 2.5 vCPU-hours."]}}